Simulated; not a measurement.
{"formula": "RbPdU2S4", "space_group": "Cmcm", "property": "band gap", "method": {"name": "HSE06, without phonons or spin–orbit coupling", "program": "dft", "known_error": "In our tests HSE06 and r²SCAN disagreed on which magnets are half-metals, as on Co₂MnSi and Co₂FeSi, and we have no test of one spin's gap against measurement."}, "notes": ["HSE06 exaggerates a metal's splitting of the spins, and can make a half-metal of one that really has no such gap, or no moments.", "The calculation keeps the crystal's symmetry, so it could miss a gap that needs orbitals or charges to order, or atoms to pair.", "Spin–orbit coupling, which is left out, can open a gap in a partly filled 4d or 5d shell.", "The remaining notes are on the crystal's structure and ground state.", "A partly filled 5f shell has several states in r²SCAN, and a calculation can end in one that is up to 0.1 eV per atom above the lowest, with another gap and another ranking of the magnetic orders. In our tests, r²SCAN's volumes for metals with moments on uranium ran from 4% too small to 7% too large.", "DFT can miss strong correlation in the 5f bands of uranium, so the real states at the Fermi level may be quite different.", "r²SCAN can give a metal moments that are too large, or that the real one lacks, and can choose the wrong order."], "caution": "The crystal's structure or ground state is in some doubt; see the notes after the results.", "structure": {"cell": {"a": 4.062, "b": 13.828, "c": 13.947}, "sites": [["Rb", "4c", 0, 0.1109, 0.25], ["Pd", "4c", 0, 0.8375, 0.25], ["U", "8f", 0, 0.3664, 0.0665], ["S", "4a", 0, 0, 0], ["S", "4c", 0, 0.4335, 0.25], ["S", "8f", 0, 0.2628, 0.6047]], "relaxed_in": "r²SCAN", "starting_structure": "a calculated one from the Alexandria database"}, "values": {"band_gap_eV": 0.0, "gap_of_one_spin_eV": 1.22}, "ground_state": {"method": "r²SCAN", "program": "dft", "energy_above_hull_meV_per_atom": 12, "band_gap_eV": 0.0, "band_gap_with_spin_orbit_eV": 0.0, "magnetic_order": "ferromagnetic"}, "notes_on_the_results": {"notes": ["It is a half-metal in HSE06: the minority spin has a gap of 1.22 eV, with the Fermi level about 0.7 eV above the gap's lower edge.", "In r²SCAN it is a half-metal too.", "The remaining notes are on the crystal's structure and ground state.", "The ground state's moments on uranium are the spins alone, without the orbital moments that spin–orbit coupling brings. The real moments on uranium, and their order, may be quite different, and in many such metals they vanish."]}, "run_times": {"this_property": ["HSE06 single point with band energies, 3 runs (16 atoms, 40 k-points, bands at 11 k-points, spin-polarised): 9.6 to 20 min each on 32 vCPUs (Intel Xeon), summing to 49 min.", "PBEsol+U single point, 3 runs (16 atoms, 12 k-points, spin-polarised): 36 s to 6.9 min each on 4 vCPUs (Intel Xeon), summing to 12 min.", "PBEsol+U search for the lowest filling of the orbitals (16 atoms, 12 k-points, spin-polarised, light settings): 6.5 min on 4 vCPUs (Intel Xeon).", "HSE06 single point with band energies, with its SCF unconverged, 2 runs (16 atoms, 40 k-points, bands at 11 k-points, spin-polarised): 3.9 to 5.5 min each on 32 vCPUs (Intel Xeon).", "Together these used 32 vCPU-hours."]}}